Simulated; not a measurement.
{"formula": "BaAu2In3", "space_group": "C2/m", "property": "orbital make-up of the electronic states", "method": {"name": "r²SCAN, with Löwdin's projections of the states", "program": "our DFT code", "known_error": "In our tests on 61 crystals, our DFT code and VASP agreed within 0.05 eV on a centre and 1 point on a share nine times in ten, but another choice of orbitals often changes a share by 10 to 60% of itself, and typically moves a centre by 0.1 eV, or by 0.3 for an early metal's d and 0.7 for a metal's p."}, "notes": ["Our DFT code projects the states on free atoms' orbitals, made orthogonal by Löwdin's method, and our own script averages over energy, so counts and shares are approximate.", "A shell's centre is the mean energy of the middle 80% of its filled states, over all its element's atoms, and its marks are the means around their 10% and 90% points. Its count includes its share of the bonds, so a formally empty shell has one too.", "Energies are from the Fermi level, and states are counted down to −12 eV, or −17 for Ba 5p, In 5s and In 5p. A shell may have gaps between its marks, so its centre is a mean and needn't be a level. Weight in a distant band can pull a mark far out, and the centre too.", "Densities of states are of both spins, and are converged to about 5%, except beside narrow peaks and in dips. Those at the Fermi level are averaged over about 0.1 eV, so beside a steep edge they take in its tail.", "The rest of the states lies in shells that aren't named, such as most elements' outer s, or in no orbital, as between the atoms. Most metals' empty p shells aren't projected on, so their neighbours' counts and shares take in part of that weight.", "The empty d shell of Ba is projected on for the shares, and not for the counts.", "The d shell of Ba is wide enough to take in part of the neighbours' states, so its weight at the Fermi level can be too high.", "These states are calculated without spin–orbit coupling, which would split Au 5d, Ba 5p and In 5p."], "structure": {"cell": {"a": 18.429, "b": 4.577, "c": 11.418, "beta": 104.98}, "sites": [["Ba", "2a", 0, 0, 0], ["Ba", "4i", 0.1562, 0, 0.7047], ["Au", "4i", 0.2001, 0, 0.1238], ["Au", "4i", 0.3531, 0, 0.5359], ["Au", "4i", 0.4706, 0, 0.2098], ["In", "2d", 0, 0.5, 0.5], ["In", "4i", 0.0424, 0, 0.351], ["In", "4i", 0.212, 0, 0.3806], ["In", "4i", 0.3291, 0, 0.0341], ["In", "4i", 0.3745, 0, 0.7949]], "relaxed_in": "r²SCAN", "starting_structure": "a calculated one from the Alexandria database"}, "values": {"filled_shells": {"Ba 5p": {"electrons_per_atom": 6.0, "centre_eV": -13.78, "lower_mark_eV": -13.9, "upper_mark_eV": -13.4}, "Au 5d": {"electrons_per_atom": 9.7, "centre_eV": -4.72, "lower_mark_eV": -5.6, "upper_mark_eV": -3.8}, "In 5s": {"electrons_per_atom": 1.3, "centre_eV": -5.36, "lower_mark_eV": -8.5, "upper_mark_eV": -1.3}, "In 5p": {"electrons_per_atom": 2.3, "centre_eV": -3.03, "lower_mark_eV": -7.4, "upper_mark_eV": -0.4}}, "states_at_the_fermi_level_per_eV_per_atom": 0.37, "mean_states_per_eV_per_atom_in_ranges_from_the_fermi_level": {"−1.5 to 0 eV": 0.44, "−0.3 to 0 eV": 0.42, "0 to 0.3 eV": 0.36, "0 to 1.5 eV": 0.34}, "shares_at_the_fermi_level_percent": {"In 5p": 53, "Ba 5d": 20, "In 5s": 9, "Au 5d": 7, "the rest": 11}, "states_at_the_fermi_level_per_eV_per_atom_of_its_element": {"Ba 5d": 0.45, "Au 5d": 0.077, "In 5s": 0.069, "In 5p": 0.39}}, "ground_state": {"method": "r²SCAN", "program": "our DFT code", "energy_above_hull_meV_per_atom": 26, "magnetic_order": "none"}, "notes_on_the_results": {"notes": ["Within 1.5 eV of the Fermi level the density of states, per eV and atom and averaged over about 0.1 eV, is highest (0.51) at −0.45 eV. Within 1.5 eV of the Fermi level it is lowest (0.31) at +0.80 eV."]}, "run_times": {"this_property": ["Our DFT code, r²SCAN single point with density of states, 2 runs (18 atoms, 256 k-points, 1,350-point k-mesh for the density of states): 2.7 to 5.0 min each on 16 vCPUs.", "Of these, the runs added for the analysis of the shells (methods run: r²SCAN) used 81 vCPU-minutes.", "Of these, the runs added for the analysis of the Fermi level (methods run: r²SCAN) used 43 vCPU-minutes.", "A calculation may also rest on runs that weren't added for it."]}}